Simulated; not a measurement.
{"formula": "MgNiSn", "space_group": "F-43m", "property": "band gap", "method": {"name": "HSE06, without phonons or spin–orbit coupling", "program": "dft", "known_error": "In our tests HSE06 closed several narrow gaps, of up to 0.3 eV, and an optical one of 0.75 eV. A zero can also be false where the real crystal has a lower symmetry."}, "caution": "The crystal's structure or ground state is in some doubt; see the notes after the results.", "values": {"band_gap_eV": 0.0, "band_gap_with_spin_orbit_eV": null}, "structure": {"cell": {"a": 6.065}, "sites": [["Mg", "4a", 0, 0, 0], ["Ni", "4c", 0.25, 0.25, 0.25], ["Sn", "4b", 0.5, 0.5, 0.5]], "relaxed_in": "r²SCAN", "starting_structure": "a calculated one from the Open Quantum Materials Database"}, "ground_state": {"method": "r²SCAN", "program": "dft", "energy_above_hull_meV_per_atom": 26, "band_gap_eV": 0.0, "band_gap_with_spin_orbit_eV": 0.0, "magnetic_order": "none"}, "notes_on_the_results": {"notes": ["HSE06 with spin–orbit coupling wasn't run, since so plain a metal would have no gap with it either.", "The remaining notes are on the crystal's structure and ground state.", "The crystal lies 26 meV per atom above another structure of this formula, one from Alexandria in space group Pnma."]}, "run_times": {"this_property": ["HSE06 single point with band energies (3 atoms, 7×7×7 k-mesh, bands at 5 k-points): 16 s on 16 vCPUs (Intel Xeon)."]}}